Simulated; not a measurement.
{"formula": "Au2In3Ga", "space_group": "P-4m2", "property": "electric field gradients and quadrupole couplings", "method": {"name": "r²SCAN", "program": "dft", "known_error": "In our tests on 74 crystals, 83 quadrupole couplings of various elements lay typically 10% from the measured ones, and within 25% four times in five, though small ones can be far off."}, "notes": ["Spin–orbit coupling is left out, which can move the gradients at and beside Au and In. In our tests it moved some heavy elements' by next to nothing, and Bi's in Bi₂Se₃ by over half."], "caution": "Some of these results are doubtful; see the notes after them.", "structure": {"cell": {"a": 4.575, "c": 6.477}, "sites": [["Au", "2g", 0, 0.5, 0.2598], ["In", "1a", 0, 0, 0], ["In", "1b", 0.5, 0.5, 0], ["In", "1c", 0.5, 0.5, 0.5], ["Ga", "1d", 0, 0, 0.5]], "relaxed_in": "r²SCAN", "starting_structure": "a calculated one from the Open Quantum Materials Database"}, "values": {"sites": null}, "ground_state": {"method": "r²SCAN", "program": "dft", "energy_above_hull_meV_per_atom": 23, "magnetic_order": "none"}, "notes_on_the_results": {"notes": ["The gradients are for atoms at rest. Vzz is the tensor's principal value of largest size, in 10²¹ V/m², and η its asymmetry. C_Q is the size of eQVzz/h, for ¹⁹⁷Au, which has spin 3/2 and Q = +547 mb (Stone, IAEA, INDC(NDS)-0833, 2021). A site's number counts its element's sites in the structure's order. None is given as a value, since a gradient at Au didn't settle.", "The gradient at Au didn't settle, since its Vzz of about −0.55 changes by 0.23 on a coarser mesh of k-points.", "Vzz at other sites: In1 +1.15, In2 −0.45, In3 −0.85, Ga +0.31.", "At another element's site that isn't called unsure, a coarser mesh of k-points may change the gradient by up to a quarter, or by 0.04 × 10²¹ V/m² where it is small."]}, "run_times": {"this_property": ["r²SCAN single point with electric field gradients (6 atoms, 2,916 k-points, 800 eV cutoff): 28 s on 16 vCPUs (AMD EPYC).", "r²SCAN single point with electric field gradients (6 atoms, 1,372 k-points, 800 eV cutoff): 87 s on 4 vCPUs (AMD EPYC).", "Together these used 13 vCPU-minutes."]}}